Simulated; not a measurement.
{"formula": "Zr6AuBi", "space_group": "Pm-3", "property": "Bader charges", "method": {"name": "r²SCAN, with Bader's analysis of the density", "program": "our DFT code", "known_error": "In our tests on over 100 crystals, our DFT code's and VASP's mean charges of an element differed by 0.01 e in the median, and by about 0.3 e at most, in perchlorates, where our DFT code's match a calculation with all the electrons."}, "notes": ["A Bader charge is not an oxidation state: in a salt it's usually smaller, and in an alloy it also counts how the atoms share the space.", "Our own script averages the atoms' charges, and gives any maximum of the density on a bond between two like atoms of a non-metal or metalloid to those atoms.", "Electrons between the atoms, as in an electride, count as an atom's unless the density has a maximum there.", "The values leave out spin–orbit coupling."], "structure": {"cell": {"a": 5.597}, "sites": [["Zr", "6f", 0.242, 0, 0.5], ["Au", "1a", 0, 0, 0], ["Bi", "1b", 0.5, 0.5, 0.5]], "relaxed_in": "r²SCAN", "starting_structure": "a calculated one from the Alexandria database"}, "values": {"mean_charges_e": {"Zr": 0.65, "Au": -2.34, "Bi": -1.55}, "mean_basin_volumes_Å3": {"Zr": 19.0, "Au": 30.4, "Bi": 30.9}}, "ground_state": {"method": "r²SCAN", "program": "our DFT code", "energy_above_hull_meV_per_atom": 18, "magnetic_order": "none"}, "run_times": {"this_property": ["Our DFT code, r²SCAN single point with Bader charges (8 atoms, 500 k-points): 20 s on 4 vCPUs (AMD EPYC)."]}}